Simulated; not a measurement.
{"formula": "YMgCuP2", "space_group": "P3m1", "property": "band gap under pressure", "method": {"name": "r²SCAN, from cells of slightly less and more volume with the shape and atoms relaxed, at 0 K", "program": "dft", "known_error": "In our tests of r²SCAN on nine mostly stiff crystals without moments, the gap's dE/d ln V was on average 1.0 eV from the measured one and its dE/dP 7 meV per GPa, though a soft crystal's error per GPa can be many times that."}, "caution": "Some of these results are doubtful; see the notes after them.", "values": {"gap_slope_with_pressure_meV_per_GPa": 53.3, "gap_slope_with_log_volume_eV": -3.83, "least_direct_gap_slope_with_log_volume_eV": null, "hydrostatic_bulk_modulus_GPa": 71.9}, "structure": {"cell": {"a": 4.022, "c": 6.752}, "sites": [["Y", "1a", 0, 0, 0], ["Mg", "1b", "1/3", "2/3", 0.3996], ["Cu", "1c", "2/3", "1/3", 0.6759], ["P", "1b", "1/3", "2/3", 0.767], ["P", "1c", "2/3", "1/3", 0.2575]], "relaxed_in": "r²SCAN", "starting_structure": "a calculated one, made by putting other elements into a structure from the Materials Project or the Crystallography Open Database and relaxing it with the learned potential PET-OMat"}, "ground_state": {"method": "r²SCAN", "program": "dft", "energy_above_hull_meV_per_atom": 0, "band_gap_eV": 0.39, "magnetic_order": "none"}, "notes_on_the_results": {"notes": ["With 1% less and more volume (steps of 0.01 in ln V), and the shape and atoms relaxed, the pressure changes by +0.76 and −0.67 GPa, which is a bulk modulus of 71.9 GPa. Each 1% of volume changes a by 0.19% and c by 0.62%.", "The r²SCAN gap changes by +36 meV when squeezed and by −40 meV when stretched, so dE/d ln V is −3.83 eV and dE/dP is 53.3 meV per GPa.", "The least direct gap changes by +16 meV when squeezed and by −10 meV when stretched. Those make no single slope. The squeezed side alone gives a dE/d ln V of −1.58 eV and the stretched side −1.00, and neither counts as a result.", "The remaining notes are on the crystal's structure and ground state.", "In r²SCAN, a gap as narrow as this crystal's is often half the real one, or less."]}, "run_times": {"this_property": ["r²SCAN relaxation in a fixed cell, 7 runs (5 atoms, 450 k-points): from 10 s (1 step) to 28 s (5 steps) on 4 vCPUs (AMD EPYC), summing to 2.3 min.", "r²SCAN single point with band energies, 3 runs (5 atoms, 288 k-points, bands at 52 k-points): 9 to 11 s each on 4 vCPUs (AMD EPYC), summing to 30 s.", "Together these used 11 vCPU-minutes."]}}